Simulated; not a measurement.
{"formula": "MgHf2Ga2", "space_group": "P4/mbm", "property": "optical response and colour of a metal", "method": {"name": "r²SCAN", "program": "dft", "known_error": "In our tests on 21 metals, its reflectance near 633 nm missed the measured one by 4 percentage points in the median, but by 19 to 28 in copper, TiN and AuAl₂, and in an earlier test by 38 in VN."}, "notes": ["The spectrum is that of independent particles, without local fields or spin–orbit coupling. The free electrons' damping isn't calculated, but taken as 0.1 eV. The transitions between bands are smeared by 0.1 eV, and their lifetimes, which would smooth peaks and dips, are left out.", "A reflectance is a flat surface's at normal incidence, and the colour is that of its mirror reflection in daylight. They and ε are means over polarisations. The film is free-standing and has that mean ε, and the sunlight is AM1.5G. The sphere is far smaller than the wavelength, and a value for a range is a mean over photon energy.", "The lowest plasmon is taken as the first energy at which ε₁ rises through zero with an ε₂ under 2, or under 5 if that zero is sharp. The strongest peak of energy loss can lie far higher. Over 8 eV ε₁ often grazes zero, so the plasmon can be many eV wide, and another zero could have counted. Its energy hasn't been tested against measurement."], "values": {"unscreened_plasma_energy_of_free_electrons_eV": 2.41, "polarisation_of_plasmon_and_onset": "none, as they are those of the mean ε", "lowest_plasmon_eV": 14.93, "interband_onset_eV": null, "reflectance_percent": {"450 nm": 49, "550 nm": 56, "633 nm": 58, "650 nm": 58}, "permittivity_at_633_nm": {"ε1": -0.42, "ε2": 25}, "interband_ε2": {"0.5 eV": 34, "0.75 eV": 39, "1 eV": 37, "1.25 eV": 33, "1.5 eV": 29, "2 eV": 25, "3 eV": 14, "5 eV": 9.8}, "plasmonic_quality_−ε1/ε2_at_633_nm": 0.02, "colour_CIELAB": {"L*": 79, "a*": 1, "b*": 6, "C*": 6}, "sunlight_absorbed_by_an_opaque_piece_percent": 44, "daylight_through_a_10_nm_film_percent": 23, "width_of_hyperbolic_range_eV": 0.0, "absorption_of_a_small_sphere_in_water_um2_per_um3": {"400 to 700 nm": 15, "700 to 1350 nm": 4.0}, "mean_interband_ε2_from_800_to_2500_nm": 35}, "structure": {"cell": {"a": 6.973, "c": 3.838}, "sites": [["Mg", "2a", 0, 0, 0], ["Hf", "4h", 0.1766, 0.6766, 0.5], ["Ga", "4g", 0.3754, 0.8754, 0]], "relaxed_in": "r²SCAN", "starting_structure": "a calculated one from the Alexandria database"}, "ground_state": {"method": "r²SCAN", "program": "dft", "energy_above_hull_meV_per_atom": 38, "magnetic_order": "none"}, "notes_on_the_results": {"notes": ["The mean ε₁ first rises through zero at 0.32 eV, but with an ε₂ of 43 that is too damped to count as a plasmon. The lowest zero that is sharp, or has little loss, is the plasmon at 14.93 eV.", "Up to 8 eV, the mean ε₂ of the transitions between bands has local peaks of 39 at 0.8 eV and 12 at 5.7 eV. It is already over 1 at 0.3 eV, the lowest energy that is looked at, so no onset is given. A clear window, in which it stays under 1 just above the plasmon, is looked for only where the plasmon lies under 5 eV.", "At 633 nm, depending on the polarisation, it reflects 59% across c and 56% along c, a contrast of 3 points.", "The absorption of a small sphere of it in water has no strong, clear peak between 0.5 and 5 eV, but rises to 43 μm² per μm³ by 5 eV. The sphere's plasmon needs ε₁ near −3.5 and a small ε₂.", "From 1.94 eV to 3.19 eV, ε₁ is negative for one polarisation and positive for another, and that is the widest of several such stretches. But to count as hyperbolic it has to be larger in size than ε₂ in both, and no such range is 0.05 eV wide. Within that stretch it comes nearest at 2.39 eV, where ε is −3.4 + 16i across c and 3.6 + 16i along c."]}, "run_times": {"this_property": ["r²SCAN single point with independent-particle optics (10 atoms, 350 k-points, 175-point k-mesh for the optics, 165 bands, k·p interpolation between the k-points): 55 s on 4 vCPUs (AMD EPYC)."]}}